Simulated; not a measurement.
{"formula": "K2Sc(CO3)(PO4)", "space_group": "P2_1/m", "property": "electric field gradients and quadrupole couplings", "method": {"name": "r²SCAN", "program": "dft", "known_error": "In our tests on 74 crystals, 83 quadrupole couplings of various elements lay typically 10% from the measured ones, and within 25% four times in five, though small ones can be far off."}, "notes": ["The gradients are for atoms at rest. Vzz is the tensor's principal value of largest size. A coupling is the size of eQVzz/h, for the isotope's tabulated quadrupole moment Q (Stone, IAEA, INDC(NDS)-0833, 2021). A site's number counts its element's sites in the structure's order.", "The remaining notes are on the crystal's structure and ground state.", "The gap in r²SCAN is typically 20 to 30% too narrow, by our tests."], "values": {"sites": {"K": {"Vzz_1e21_V_per_m2": 1.59, "asymmetry": 0.64, "isotope": "39K", "quadrupole_coupling_size_MHz": 2.32, "highest_NQR_line_MHz": 1.24}, "Sc": {"Vzz_1e21_V_per_m2": -1.63, "asymmetry": 0.39, "Vzz_axis": "at 29° to its shortest bond (to O)", "isotope": "45Sc", "quadrupole_coupling_size_MHz": 8.67, "highest_NQR_line_MHz": 1.83}, "C": {"Vzz_1e21_V_per_m2": 2.91, "asymmetry": 0.41}, "P": {"Vzz_1e21_V_per_m2": -1.49, "asymmetry": 0.13}, "O1": {"Vzz_1e21_V_per_m2": 11.4, "asymmetry": 0.59, "isotope": "17O", "quadrupole_coupling_size_MHz": 7.06, "highest_NQR_line_MHz": 2.0}, "O2": {"Vzz_1e21_V_per_m2": -12.7, "asymmetry": 0.69, "isotope": "17O", "quadrupole_coupling_size_MHz": 7.84, "highest_NQR_line_MHz": 2.19}, "O3": {"Vzz_1e21_V_per_m2": 11.7, "asymmetry": 0.46, "isotope": "17O", "quadrupole_coupling_size_MHz": 7.26, "highest_NQR_line_MHz": 2.1}, "O4": {"Vzz_1e21_V_per_m2": 8.81, "asymmetry": 0.31, "isotope": "17O", "quadrupole_coupling_size_MHz": 5.45, "highest_NQR_line_MHz": 1.61}, "O5": {"Vzz_1e21_V_per_m2": 8.84, "asymmetry": 0.21, "isotope": "17O", "quadrupole_coupling_size_MHz": 5.47, "highest_NQR_line_MHz": 1.63}, "O6": {"Vzz_1e21_V_per_m2": 8.98, "asymmetry": 0.07, "isotope": "17O", "quadrupole_coupling_size_MHz": 5.56, "highest_NQR_line_MHz": 1.67}}}, "structure": {"cell": {"a": 5.623, "b": 6.823, "c": 9.801, "beta": 89.16}, "sites": [["K", "4f", 0.253, 0.0217, 0.2277], ["Sc", "2e", 0.2141, 0.25, 0.6329], ["C", "2e", 0.2611, 0.25, 0.8929], ["P", "2e", 0.722, 0.25, 0.4359], ["O", "2e", 0.0538, 0.25, 0.8352], ["O", "2e", 0.2909, 0.25, 0.0181], ["O", "2e", 0.4389, 0.25, 0.8041], ["O", "2e", 0.4511, 0.25, 0.4704], ["O", "2e", 0.8638, 0.25, 0.5701], ["O", "4f", 0.2165, 0.5639, 0.6457]], "relaxed_in": "r²SCAN", "starting_structure": "a calculated one from the Materials Project"}, "ground_state": {"method": "r²SCAN", "program": "dft", "energy_above_hull_meV_per_atom": 35, "magnetic_order": "none"}, "run_times": {"this_property": ["r²SCAN single point with electric field gradients (24 atoms, 96 k-points): 7 s on 16 vCPUs (AMD EPYC)."]}}